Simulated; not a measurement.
{"formula": "Cs2H3AsSeO8", "space_group": "P-1", "property": "effective masses", "method": {"name": "r²SCAN without spin–orbit coupling or phonons, as the bare bands' conductivity masses, averaged over each edge's carriers at 300 K", "program": "The DFT code and BoltzTraP2 26.3.1", "known_error": "We have no test on bands as narrow as its holes', whose masses depend strongly on the functional, and whose real carriers often hop as small polarons, while in our tests the electrons' masses of 12 semiconductors were 8% off HSE06's."}, "notes": ["A carrier's mass is the harmonic mean over directions.", "The distance to the next band is the least at one k-point, among the states within 0.1 eV of the edge.", "A density-of-states mass gives the effective density of states at 300 K, and can lie under the conductivity mass where a band isn't parabolic.", "Values are capped at 50 mₑ. A heavier mass is only rough, and the interpolation's noise can make it far too light.", "Coordinates of k are in the reciprocal axes of the conventional cell.", "The remaining notes are on the crystal's structure and ground state.", "The gap in r²SCAN is typically 20 to 30% too narrow, by our tests."], "structure": {"cell": {"a": 7.99, "b": 8.052, "c": 8.065, "alpha": 88.03, "beta": 88.88, "gamma": 79.35}, "sites": [["Cs", "2i", 0.1125, 0.2789, 0.6594], ["Cs", "2i", 0.3793, 0.2269, 0.1675], ["H", "1a", 0, 0, 0], ["H", "1h", 0.5, 0.5, 0.5], ["H", "2i", 0.231, 0.8794, 0.6186], ["H", "2i", 0.2633, 0.6163, 0.05], ["As", "2i", 0.1046, 0.7488, 0.8327], ["Se", "2i", 0.3827, 0.7514, 0.3313], ["O", "2i", -0.0014, 0.339, 0.3025], ["O", "2i", 0.0151, 0.1446, 0.017], ["O", "2i", 0.2244, 0.8877, 0.7429], ["O", "2i", 0.247, 0.9016, 0.421], ["O", "2i", 0.2546, 0.5937, 0.9295], ["O", "2i", 0.2818, 0.6139, 0.2506], ["O", "2i", 0.4899, 0.3527, 0.5186], ["O", "2i", 0.498, 0.1685, 0.8036]], "relaxed_in": "r²SCAN", "starting_structure": "a calculated one from the Materials Project"}, "values": {"electron_mass_mₑ": 0.6, "electron_masses_by_direction_mₑ": {"at 6° from c": 0.56, "at 6° from the normal to the ac plane": 0.58, "at 2° from a": 0.65}, "electron_density_of_states_mass_mₑ": 0.58, "effective_density_of_conduction_states_at_300_K_per_cm3": 1.1e+19, "conduction_bottom_at": "Γ", "distance_to_the_next_conduction_band_eV": 0.98, "hole_mass_mₑ": 29, "hole_masses_by_direction_mₑ": {"at 23° from [111]": 18, "at 24° from the normal to the bc plane": 32, "at 24° from [1−11]": "over 50"}, "hole_density_of_states_mass_mₑ": 16, "effective_density_of_valence_states_at_300_K_per_cm3": 1.5e+21, "valence_top_at": "zone-boundary point k = (0, 0.5, 0)", "distance_to_the_next_valence_band_eV": 0.0}, "ground_state": {"method": "r²SCAN", "program": "dft", "energy_above_hull_meV_per_atom": 4, "magnetic_order": "none"}, "notes_on_the_results": {"notes": ["Holes, whose edge lies at the zone-boundary point k = (0, 0.5, 0): 17.6 mₑ at 23° from [111], 32.0 at 24° from the normal to the bc plane and 60 at 24° from [1−11], with a harmonic mean of 28.6. Their density-of-states mass, with all bands and valleys, is 15.5 mₑ. At the edge's own wavevector, the next band lies 0.08 eV lower. Among the states within 0.1 eV of the edge, that vertical distance falls to zero."]}, "run_times": {"this_property": ["r²SCAN single point with band energies, 5 runs (30 atoms, 3×3×3 k-mesh): from 20 s (bands at 61 k-points) to 82 s (bands at 320 k-points) on 16 vCPUs (Intel Xeon), summing to 4.0 min.", "BoltzTraP2, band interpolation and Boltzmann transport (30 atoms, 10 bands, 533 irreducible k-points): 5 s on 4 vCPUs (Intel Xeon).", "Together these used 64 vCPU-minutes."]}}